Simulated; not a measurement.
{"formula": "Bi2ZnPdO6", "space_group": "R3", "property": "dielectric response", "method": {"name": "r²SCAN perturbation theory, at 0 K", "program": "dft", "known_error": "In our tests of r²SCAN on salts of Pb or Bi, without spin–orbit coupling, the static permittivity was typically 17% from the measured one and up to 68% (12 crystals), and no electronic permittivity under 10 was compared with a measurement."}, "notes": ["r²SCAN can greatly overstate the polar distortion of a salt of Pb or Bi, and the frequencies and the static permittivity may then be well off.", "The indices and the reflectance, at normal incidence, hold well below the gap and above the vibrations, and the polarisability is by Clausius and Mossotti's relation. A single permittivity is a mean over directions, and the single index and the reflectance follow from the mean electronic permittivity. The principal indices are listed lowest first, and the birefringence is their spread.", "Tensors have x along a and y in the plane of a and b, and a Born tensor is that of the atom at its site's listed position, with a row for each direction of the field. An element's sites are numbered in the structure's order.", "The listed frequencies are harmonic, at Γ and transverse, with each degenerate set given once. Stability away from Γ wasn't calculated.", "The static permittivity is for a cell that keeps its shape, so it leaves out any part from a piezoelectric strain.", "The remaining notes are on the crystal's structure and ground state.", "The gap of an oxide of Zn, Cd, In or tetravalent Sn in r²SCAN is often half the real one."], "caution": "Some of these results are doubtful; see the notes after them.", "values": {"static_permittivity": 36.3, "electronic_permittivity": 8.45, "ionic_permittivity": 27.9, "refractive_index": 2.91, "principal_refractive_indices": [2.82, 2.95, 2.95], "birefringence": 0.13, "reflectance_below_the_gap": 0.238, "electronic_polarisability_Å3_per_formula_unit": 21.5, "static_permittivity_tensor": [[41.8, 0, 0], [0, 41.8, 0], [0, 0, 25.4]], "electronic_permittivity_tensor": [[8.7, 0, 0], [0, 8.7, 0], [0, 0, 7.95]], "born_charges_e": [{"site": "Bi1", "mean": 4.52, "tensor": [[5.09, 0.36, 0], [-0.36, 5.09, 0], [0, 0, 3.38]]}, {"site": "Bi2", "mean": 4.7, "tensor": [[4.48, -0.08, 0], [0.08, 4.48, 0], [0, 0, 5.15]]}, {"site": "Zn", "mean": 2.97, "tensor": [[3.0, -0.36, 0], [0.36, 3.0, 0], [0, 0, 2.91]]}, {"site": "Pd", "mean": 2.58, "tensor": [[2.59, 0.15, 0], [-0.15, 2.59, 0], [0, 0, 2.56]]}, {"site": "O1", "mean": -2.46, "tensor": [[-2.4, -0.04, 0.71], [0.06, -2.82, 0.02], [0.9, -0.44, -2.17]]}, {"site": "O2", "mean": -2.46, "tensor": [[-3.05, -0.08, -0.04], [-0.14, -1.84, 0.56], [-0.01, 0.4, -2.5]]}], "infrared_active_frequencies_cm-1": [81, 108, 134, 147, 191, 201, 247, 256, 308, 310, 362, 373, 375, 444, 494, 531, 567, 612], "permittivity_that_each_adds": [10.6, 0.16, 4.58, 1.72, 2.74, 4.37, 0.18, 0.18, 0.12, 0.0, 1.22, 0.65, 0.21, 0.0, 0.37, 0.34, 0.43, 0.01], "other_optical_frequencies_cm-1": [], "highest_polar_longitudinal_frequency_cm-1": 617}, "structure": {"cell": {"a": 5.636, "c": 13.799}, "sites": [["Bi", "3a", 0, 0, 0], ["Bi", "3a", 0, 0, 0.4944], ["Zn", "3a", 0, 0, 0.226], ["Pd", "3a", 0, 0, 0.7133], ["O", "9b", 0.0989, 0.3493, 0.7865], ["O", "9b", 0.103, 0.7406, 0.2877]], "relaxed_in": "r²SCAN", "starting_structure": "a calculated one from the Alexandria database"}, "ground_state": {"method": "r²SCAN", "program": "dft", "energy_above_hull_meV_per_atom": 40, "magnetic_order": "none"}, "notes_on_the_results": {"notes": ["The k-mesh may be coarse for the vibrations. It wasn't refined further, since a small error in their forces would change the static permittivity by under 4%.", "The least direct gap is only 0.98 eV in r²SCAN, whose gaps are usually too narrow, and spin–orbit coupling is left out, so the electronic permittivity and the figures that follow from it may be far off.", "Of the 27.9 that the ions add to the mean permittivity, 10.6 comes from the vibration at 81 cm⁻¹ (kinetic energy 81% Bi and 10% O), 4.58 from that at 134 cm⁻¹ (51% Bi, 18% Zn, 16% Pd and 15% O) and 4.37 from that at 201 cm⁻¹ (67% Zn and 18% O). The polar vibrations' mean frequency, weighted by what each adds and taken over inverse squares, is 114 cm⁻¹.", "The lowest optical vibration's kinetic energy is 81% Bi and 10% O, and the highest one's 99% O."]}, "run_times": {"this_property": ["r²SCAN DFPT Γ-point phonons, permittivity and Born charges with their ground state (10 atoms, 6×6×6 k-mesh, further k-points of its own for the field's response): 62 s on 16 vCPUs (Intel Xeon)."]}}